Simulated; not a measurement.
{"property": "core-level binding energies and their shifts (XPS)", "surface": "hydroxylated hexagonal La₂O₃(0001), with 10.0 OH per nm²", "species": "What this step leaves on the surface.", "step": "Surface group's replacement, on hydroxylated hexagonal La₂O₃(0001), with 10.0 OH per nm²: HCOOH replaces a surface OH with O₂CH, releasing H₂O", "equation": "OH* + HCOOH → O₂CH* + H₂O", "notation": "A star marks what is bound to the surface.", "molecules": ["HCOOH, formic acid", "H₂O, water"], "structure_from": "r²SCAN+rVV10 in our DFT code relaxed it, after a search with a learned potential. In that functional the step's energy is -0.98 eV, where a negative one is downhill. That doesn't show that the step occurs, and the product may have lower forms.", "series": ["Core levels after a step on several surfaces: HCOOH replaces a surface OH with O₂CH, releasing H₂O, changing the surface", "Core levels after a step on hydroxylated hexagonal La₂O₃(0001), with 10.0 OH per nm²: HY replaces a surface OH with Y, releasing H₂O, changing the molecule HY"], "slab": "The slab was cut from the bulk crystal, with 2 layers of five planes, of which the lowest is held. Water was split on it, at places that were sought with the learned potential PET-MAD and ranked in r²SCAN+rVV10. Its top layer is an oxyhydroxide, with one OH in twelve buried. Its back is bare and relaxed. Here its cell has 61 O, 36 La, 12 H and C in all, on 1.20 nm², which makes 0.83 of the added species per nm². The ending has many forms. This is the lowest that a search found in this cell, and an adsorbate may bring about a lower one. The clean face is metastable, as a rearranged form of a slab of 108 atoms lies about 0.2 eV lower in r²SCAN+rVV10.", "definition": "A binding energy is the energy that takes one electron out of that atom's core shell, with the other electrons relaxed and the nuclei held, as in the main line of an X-ray photoelectron spectrum (XPS). It counts from the clean face's vacuum level, with the substrate's own lines held where they are on the clean face, as spectra are aligned in practice. A measured spectrum counts from the sample's Fermi level, and so lies several eV lower, so it's the distances between the lines here, the substrate's included, that compare with one. A shift is this line less the other, so that a positive one is a higher binding energy. Its initial-state part is the change in the depth of the shell's Kohn–Sham level without a hole, and its final-state part is the rest, which is negative where the hole is better screened. Satellites, multiplets and vibrations are left out.", "method": "Plane-wave PAW DFT in VASP 6.6.1, in r²SCAN, HSE06 and PBEsol, all on that one structure, with a cutoff of 450 eV, real-space projectors, Gaussian smearing of 0.05 eV, the Γ point, and the Coulomb kernel cut off across the vacuum. The PAW files are O, La, H and C. Each energy is the difference of two self-consistent total energies, with and without the hole (ΔSCF). The hole is spherical and has no spin, and the rest of the core is frozen. The runs have no spin. The electron leaves the slab. Our own classical correction turns the thin slab, with a hole in every cell, into a thick solid with one hole. It treats the hole as a charge in a layered dielectric (after Komsa and Pasquarello, Phys. Rev. Lett. 110, 095505, 2013), whose permittivity is the slab's own answer to a field in r²SCAN. With a hole the bands' fillings are held, with few or no empty bands, so VASP's warnings of too few bands and of their order are expected. The energy is minimised until a step gains under 3 meV, or for at most 16 steps (twice, if those still gain over 30), in PBEsol from the ground state's orbitals, and then in each other functional from the last one's. That aims at the state which grows out of the ground state, though where the hole pulls an empty level down, electrons can drift into it. Charges are Bader's, from critic2, and count the hole's own. They're only a rough guide to a shift, since a hole makes its atom's basin swell, and the border between two atoms of one element moves easily. So a species' gain of Bader electrons overstates what the hole draws from the slab, most of all where its atom is bonded to the surface. A bond here is a distance within about 0.4 Å of the sum of two covalent radii.", "scale": "The calculation gives only differences, so each functional is made to match one measured line of each element, which no shift depends on: O 1s at 539.9 eV in H2O gas (as given by Ozaki et al., 2016); C 1s at 290.84 eV in CH4 gas (as given by Wang and Chong, 2025).", "known_errors": "Our lab check was on OH, water and small molecules on oxides, half of them on TiO₂. r²SCAN missed 14 measured shifts between two lines of one element in one sample by 0.30 eV on average, or 11% of their mean size (HSE06 by 0.31 eV and PBEsol by 0.29 eV), and by 1.1 at most, and had the right sign in 14 of the 14 of 0.2 eV or more. It missed 4 distances between lines of unlike elements by 0.34 eV on average, or 0.16% (HSE06 by 0.26 eV and PBEsol by 0.53 eV), and by 0.5 at most. That met our own marks. It had no case like this one, with such a species on this sort of substrate, so these values' errors may be larger. On the molecules by which we chose the PAW files, r²SCAN's shifts differed on average from those of all-electron PySCF, whose whole core relaxes, by 0.03 eV for O (2%; 8 molecules; 0.05 eV in the final-state part alone) and 0.05 eV for C (1%; 10 molecules; 0.03 eV in the final-state part alone). In tests on a few insulators and semiconductors, a line moved by 0.03 eV on average and 0.16 at most with the holes twice as far apart, at the same coverage (21 holes, in PBEsol); by 0.03 eV on average and 0.10 at most with a thicker slab (9 holes, in PBEsol); by 0.01 eV on average and 0.08 at most with a finer k-mesh (15 holes, in PBEsol); by 0.03 eV on average and 0.13 at most with a cutoff of 600 eV and exact projectors (9 holes, in r²SCAN). Between our thin slabs of one compound, the distance of the substrate's own lines from each other varies by up to about 0.4 eV (0.7 in SrTiO₃). No shift of a surface species from a free molecule was checked against measurements, and such a one also has the error of the face's vacuum level. The lines are for this coverage, and include the field of the species in the other cells. In three PBEsol tests outside metals, a quarter of the coverage moved a line by 0.14 to 0.37 eV, or 14 to 27% of the species' change to the vacuum level. A line also depends on its structure: bonds 0.02 Å shorter moved one molecule's Hf 4f by 0.22 eV.", "not_calculated": "La's line, which charge transfer splits in two.", "substrate": {"about": "Its own lines are of a hole on one atom near the clean slab's middle, which is only 6 Å under its outermost atoms, moved by their initial-state shifts to the mean of that element's atoms there.", "doubt": "The energy of the hole in O was slow to settle, so such a line, and the shifts from it, are less sure.", "binding_energy_eV": {"O 1s": {"r²SCAN": 532.08, "HSE06": 532.0, "PBEsol": 532.34}}, "standard_deviation_of_those_atoms'_levels_in_r²SCAN_eV": {"O": 0.11}, "electronic_permittivity_in_the_slab's_middle_in_r²SCAN": 4.2, "change_of_the_vacuum_level_from_the_clean_face's_in_r²SCAN_eV": 0.11}, "lines": [{"line": "O 1s", "atom": "O1", "which_is": "O in CHO2, bonded to C, and to 2 La of the surface", "atoms_like_it_with_itself": 1, "bond_lengths_ang": {"C": [1.27], "surface La": [2.68, 2.76]}, "hydrogen_bonds": ["accepted from O, 2.20 Å from the H"], "height_over_the_clean_face's_outermost_heavy_atom_ang": 0.1, "doubt": "Its energy was slow to settle, as La₂O₃'s is without a hole too, and so is a little less sure.", "binding_energy_eV": {"r²SCAN": 535.89, "HSE06": 535.85, "PBEsol": 535.91}, "shifts": [{"from": "the substrate's own line", "eV": {"r²SCAN": 3.81, "HSE06": 3.85, "PBEsol": 3.57}, "initial-state_part_in_r²SCAN_eV": 2.31, "final-state_part_in_r²SCAN_eV": 1.5}, {"from": "free HCOOH's O bonded to C", "eV": {"r²SCAN": -2.98, "HSE06": -3.02, "PBEsol": -3.06}, "initial-state_part_in_r²SCAN_eV": -0.92, "final-state_part_in_r²SCAN_eV": -2.06}], "in_r²SCAN": {"bader_charge_without_and_with_the_hole_e": [-1.3, -0.75], "species'_gain_of_bader_electrons_with_the_hole": 0.16, "correction_for_the_hole's_images_already_included_eV": 3.08}}, {"line": "C 1s", "atom": "C2", "which_is": "C in CHO2, bonded to H and 2 O", "atoms_like_it_with_itself": 1, "bond_lengths_ang": {"H": [1.11], "O": [1.24, 1.27]}, "height_over_the_clean_face's_outermost_heavy_atom_ang": 1.1, "doubt": "Its energy was slow to settle, as La₂O₃'s is without a hole too, and so is a little less sure.", "binding_energy_eV": {"r²SCAN": 292.55, "HSE06": 292.84, "PBEsol": 292.46}, "shifts": [{"from": "free HCOOH's C bonded to H and 2 O", "eV": {"r²SCAN": -3.17, "HSE06": -3.07, "PBEsol": -3.13}, "initial-state_part_in_r²SCAN_eV": -1.08, "final-state_part_in_r²SCAN_eV": -2.09}], "in_r²SCAN": {"bader_charge_without_and_with_the_hole_e": [1.68, 0.47], "species'_gain_of_bader_electrons_with_the_hole": 0.24, "correction_for_the_hole's_images_already_included_eV": 3.14}}, {"line": "O 1s", "atom": "O3", "which_is": "O in CHO2, bonded to C, and to La of the surface", "atoms_like_it_with_itself": 1, "bond_lengths_ang": {"C": [1.24], "surface La": [2.76]}, "hydrogen_bonds": ["accepted from O, 2.13 Å from the H"], "height_over_the_clean_face's_outermost_heavy_atom_ang": 1.0, "doubt": "Its energy was slow to settle, as La₂O₃'s is without a hole too, and so is a little less sure.", "binding_energy_eV": {"r²SCAN": 535.9, "HSE06": 535.89, "PBEsol": 535.94}, "shifts": [{"from": "the substrate's own line", "eV": {"r²SCAN": 3.82, "HSE06": 3.89, "PBEsol": 3.6}, "initial-state_part_in_r²SCAN_eV": 2.22, "final-state_part_in_r²SCAN_eV": 1.6}, {"from": "free HCOOH's O bonded to C", "eV": {"r²SCAN": -2.98, "HSE06": -2.98, "PBEsol": -3.02}, "initial-state_part_in_r²SCAN_eV": -1.0, "final-state_part_in_r²SCAN_eV": -1.98}], "in_r²SCAN": {"bader_charge_without_and_with_the_hole_e": [-1.26, -0.71], "species'_gain_of_bader_electrons_with_the_hole": 0.17, "correction_for_the_hole's_images_already_included_eV": 3.14}}], "agreement_of_the_functionals": {"shifts_whose_sign_they_agree_on": 5, "shifts_whose_sign_they_disagree_on": 0, "their_mean_span": "0.16 eV, or 5% of the shifts' mean size"}, "clean_face's_top_atoms'_binding_energies_in_r²SCAN_eV": ["O bonded to H and 2 La, 0.0 Å deep: 534.17", "O bonded to H and 3 La, 0.3 Å deep: 534.66", "O bonded to 4 La, 2.4 Å deep: 532.16", "O bonded to 6 La, 3.3 Å deep: 531.82", "O bonded to 5 La, 3.2 Å deep: 531.90"], "structure": {"about": "In Å, with z along the outward normal. The atoms with lines are numbered, and the rest of the species and the slab's nearest atoms follow.", "cell_ang": [[11.786, 0.0, 0.0], [-5.893, 10.207, 0.0], [0.0, 0.0, 24.0]], "atoms": ["O1 0.00 0.00 0.00", "C2 -0.66 0.54 0.94", "O3 -1.58 1.36 0.81", "H -0.37 0.24 1.97", "H -0.25 2.75 -0.11", "H 2.16 -0.32 0.33", "H -2.77 -0.50 -0.06", "H -2.31 3.72 0.54", "La -0.64 -1.89 -1.79", "La -2.30 1.78 -1.82", "La 1.50 1.15 -2.01", "O -0.02 2.83 -1.05", "O -2.74 -0.52 -1.02", "O 2.88 -0.02 -0.23", "O -2.48 4.02 -0.36", "H 1.43 -2.79 0.55", "O 1.41 -1.19 -2.67", "O 1.44 -2.94 -0.40", "O -0.76 0.61 -3.24"]}, "run_times": ["the ground state of a slab in VASP, in PBEsol and then r²SCAN and then HSE06, with its answer to a field (110 atoms): 5,380 s on 16 vCPUs (AMD EPYC).", "a core hole of a slab in VASP, in PBEsol and then r²SCAN and then HSE06, 3 runs (110 atoms): 1,831 to 2,651 s each on 16 vCPUs (AMD EPYC, Intel Xeon)."]}